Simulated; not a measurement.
{"formula": "KZnAs", "space_group": "P-6m2", "property": "second-order optical susceptibility", "method": {"name": "r²SCAN perturbation theory to third order, for the electrons at low frequency with the ions held, on the structure from r²SCAN+rVV10", "program": "The DFT code, with our own scripts for the figures over directions", "known_error": "In our tests on CdTe, ZnGeP₂, GaAs and ZnO, whose gaps in r²SCAN are under 1.5 eV, the largest entries were 1.2, 1.2, 1.35 and 3.2 times those measured with infrared light (ZnO's by Zu et al., arXiv:2304.14532), and a smaller entry was far rougher."}, "notes": ["The response has local fields but no excitons, and keeps r²SCAN's own gap, which is about 0.8 eV on its k-mesh, though a mesh can miss the band edges.", "d is half of χ⁽²⁾, in Voigt's notation with x along a and z along c. Symmetry, and Kleinman's at low frequency, gives the entries that aren't listed, and all change sign in the inverted crystal.", "A powder's d is Kurtz and Perry's root mean square over orientations, which ignores phase matching. The largest d is a size, without its sign.", "A direction in square brackets is a lattice vector's.", "The remaining notes are on the crystal's structure and ground state.", "A real form can lie above another if it is made at high pressure or temperature. DFT can also misrank two forms, as r²SCAN puts rutile above anatase, and hcp Co above bcc."], "caution": "The crystal's structure or ground state is in some doubt; see the notes after the results.", "structure": {"cell": {"a": 4.185, "c": 5.116}, "sites": [["K", "1a", 0, 0, 0], ["Zn", "1d", "1/3", "2/3", 0.5], ["As", "1f", "2/3", "1/3", 0.5]], "relaxed_in": "r²SCAN+rVV10", "starting_structure": "a calculated one from the Materials Project"}, "values": {"powder_d_pm_per_V": 74.2, "largest_d_with_pump_and_harmonic_polarised_alike_pm_per_V": 108, "light_polarised_for_that_d": "along [1 −1 0]", "d_pm_per_V": {"d22": 108}, "refractive_indices_for_light_polarised": {"across c": 3.215, "along c": 2.015}, "miller_ratio_pm_per_V": 0.195}, "ground_state": {"method": "r²SCAN+rVV10", "program": "dft", "energy_above_hull_meV_per_atom": 10, "magnetic_order": "none"}, "notes_on_the_results": {"notes": ["Miller's ratio is the powder's d over the cube of the mean linear susceptibility. The run bounds its own numerical error at 0.04 pm/V in an entry of d.", "The remaining notes are on the crystal's structure and ground state.", "The crystal lies 10 meV per atom above another structure of this formula, a measured one (COD 7221178) in space group P6_3/mmc.", "At its size, the gap in r²SCAN+rVV10 is typically 20 to 40% too narrow, by our tests, and can be under half the real one."]}, "run_times": {"this_property": ["r²SCAN DFPT Raman tensors and χ⁽²⁾ with their ground state (3 atoms, 180 k-points, 1,440-point k-mesh for the density and further k-points of its own for the field's response): 4.9 min on 16 vCPUs (Intel Xeon)."]}}